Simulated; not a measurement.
{"formula": "LaY2HfN4", "space_group": "P2/m", "property": "Bader charges", "method": {"name": "r²SCAN, with Bader's analysis of the density", "program": "our DFT code", "known_error": "In our tests on over 100 crystals, our DFT code's and VASP's mean charges of an element differed by 0.01 e in the median, and by about 0.3 e at most, in perchlorates, where our DFT code's match a calculation with all the electrons."}, "notes": ["Sites are numbered by element in the order of the structure's list, and are given only where an element's atoms differ by 0.05 e or more.", "A Bader charge is not an oxidation state: in a salt it's usually smaller, and in an alloy it also counts how the atoms share the space.", "Our own script averages the atoms' charges, and gives any maximum of the density on a bond between two like atoms of a non-metal or metalloid to those atoms.", "Electrons between the atoms, as in an electride, count as an atom's unless the density has a maximum there.", "The values leave out spin–orbit coupling."], "values": {"mean_charges_e": {"La": 1.68, "Y": 1.88, "Hf": 2.25, "N": -1.92}, "charges_of_unlike_sites_e": {"Y1": 1.83, "Y2": 1.94, "N1": -1.95, "N2": -1.9}, "mean_basin_volumes_Å3": {"La": 17.9, "Y": 13.4, "Hf": 12.0, "N": 15.1}}, "structure": {"cell": {"a": 5.947, "b": 3.44, "c": 6.065, "beta": 109.26}, "sites": [["La", "1a", 0, 0, 0], ["Y", "1e", 0.5, 0.5, 0], ["Y", "1g", 0.5, 0, 0.5], ["Hf", "1f", 0, 0.5, 0.5], ["N", "2m", 0.2376, 0, 0.7267], ["N", "2n", 0.2463, 0.5, 0.2788]], "relaxed_in": "r²SCAN", "starting_structure": "a calculated one from the Alexandria database"}, "ground_state": {"method": "r²SCAN", "program": "our DFT code", "energy_above_hull_meV_per_atom": 104, "magnetic_order": "none"}, "run_times": {"this_property": ["Our DFT code, r²SCAN single point with Bader charges (8 atoms, 686 k-points): 14 s on 16 vCPUs (Intel Xeon)."]}}